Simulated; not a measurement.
{"formula": "LaCoSn2", "space_group": "Pnma", "property": "magnetic ground state among collinear orders", "method": {"name": "r²SCAN", "program": "dft", "known_error": "On metals of V to Ni other than oxides and halides in our tests, it told rightly whether a magnet has a net moment or is an antiferromagnet in 82 of 96, made strong magnets' net moments 14% too large on average, and gave moments to 13 of 22 that have no magnetic order. Its competing phases and elements may have used any of our builds. Put on one zero, their energies agreed within 0.13 meV per atom in nine of ten, but about one magnetic run in fifty ended in another state."}, "notes": ["The moments are spins alone, and a site's is that within a sphere whose radius is about 0.4 of its atom's shortest bond.", "The values with spin–orbit coupling rest on a further run, with no atom moved and the spins started along c. All the others leave it out.", "r²SCAN puts the magnetic metals Cr, Fe and Co too low in energy beside many of their compounds, so one that has been made can seem unstable, most of all where that element is among its competing phases.", "Plain r²SCAN's moments in the antiferromagnetic metals that we tested were about right where the measured ones are large, but 1 to 2 μB too high where those are about 2 μB or less. Plain r²SCAN also gives moments, small or large, to many metals that have no magnetic order."], "caution": "Some of these results are doubtful; see the notes after them.", "structure": {"cell": {"a": 7.558, "b": 4.47, "c": 11.537}, "sites": [["La", "4c", 0.1871, 0.25, 0.1385], ["Co", "4c", 0.4999, 0.25, 0.8554], ["Sn", "4c", 0.1448, 0.25, 0.8424], ["Sn", "4c", 0.1351, 0.25, 0.4381]], "relaxed_in": "r²SCAN", "starting_structure": "a calculated one from the Alexandria database"}, "values": {"magnetic_order": "antiferromagnetic", "kind_of_order_is_decided_in_this_method": true, "net_moment_μB_per_formula_unit": 0.0, "site_moments_μB": {"Co": [1.46, -1.46]}, "with_spin_orbit": {"sizes_of_spin_moments_μB": {"Co": 1.45}}, "without_it_on_the_same_k_points": {"sizes_of_spin_moments_μB": {"Co": 1.45}}, "list_of_orders": [{"order": "the ground state's order (spins opposed in half of the Co–Co pairs at 4.02 Å and all at 4.49 Å)", "energy_meV_per_magnetic_atom": -135}, {"order": "spins opposed in half of the Co–Co pairs at 4.02 Å and none at 4.49 Å", "energy_meV_per_magnetic_atom": -99}, {"order": "spins opposed in all of the Co–Co pairs at 4.02 Å and all at 4.49 Å", "energy_meV_per_magnetic_atom": -59}, {"order": "spins opposed in none of the Co–Co pairs at 4.02 Å and all at 4.49 Å", "energy_meV_per_magnetic_atom": -59}, {"order": "parallel spins", "energy_meV_per_magnetic_atom": 0}]}, "ground_state": {"method": "r²SCAN", "program": "dft", "energy_above_hull_meV_per_atom": 59}, "notes_on_the_results": {"notes": ["By their coarse meshes of k-points, the list's energies can be several meV off.", "Another structure of this formula, one built by analogy with a form of LaNiSn₂, in space group Cmcm, lies 34 meV per atom below the crystal.", "Spins are opposed in half of the Co–Co pairs at 4.02 Å and in all at 4.47 Å. The spins form (210) layers 1.4 Å apart, two up and two down. Only some starts reach its moments, and DFT often gives such a metal moments that the real one lacks, so this one's may not be real.", "This is the lowest state found from 19 collinear starts. The list's distances and energies, per Co, are from rougher runs with fewer k-points, on one structure close to the final one. With the two compared states relaxed and with the full k-points, this state lies 101 meV per Co below the state without moments. The list leaves out further states, from −22 up.", "In its magnetic order, a distortion shifts atoms by up to 0.02 Å, which is averaged out in the structure that is given."]}}